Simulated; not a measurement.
{"formula": "SrLaMnFeO6", "space_group": "Cm", "property": "orbital make-up of the electronic states", "method": {"name": "r²SCAN+U (U = 1.7 eV on Mn and 2.5 eV on Fe), with Löwdin's projections of the states", "program": "our DFT code", "known_error": "In our tests on eleven compounds of Cr to Ni, VASP's U, which acts on other orbitals than our DFT code's, gave the d states 1 to 9 points more of the valence edge, in one made the lowest empty state another band's, and moved the d states' centre up by up to 0.4 eV and the anion's p down by up to 0.6 in the five where those were compared, while another choice of orbitals often changes a share by 10 to 60% of itself."}, "notes": ["Our DFT code projects the states on free atoms' orbitals, made orthogonal by Löwdin's method, and our own script averages over energy, so counts and shares are approximate.", "A shell's centre is the mean energy of the middle 80% of its filled states, over all its element's atoms, and its marks are the means around their 10% and 90% points. Its count includes its share of the bonds, so a formally empty shell has one too.", "What a shell has below the lowest energy that is counted, as in the 2s bands of N, O and F, is left out, so its count can be short.", "Energies are from the valence-band top, and states are counted down to −12 eV. A shell may have gaps between its marks, so its centre is a mean and needn't be a level. Weight in a distant band can pull a mark far out, and the centre too.", "The U lowers the filled states of the shell that it acts on and raises the empty ones, so these figures depend on its size.", "The shares of the highest filled and the lowest empty state are means over any states that are degenerate with them. Those within 0.3 eV can differ, since a flatter band nearby can outweigh that state.", "The rest of the states lies in shells that aren't named, such as most elements' outer s, or in no orbital, as between the atoms. Most metals' empty p shells aren't projected on, so their neighbours' counts and shares take in part of that weight.", "The empty d shell of Sr is projected on for the shares, and not for the counts.", "The d shells of Sr and La are wide enough to take in part of the neighbours' states, so their weight in the filled states can be too high.", "The f shell of La is empty in the free atom, so its count is mixed in from other states, and its weight in the filled states depends much on the projection.", "The remaining notes are on the crystal's structure and ground state.", "In our tests on oxides, the gap in r²SCAN with a U missed measured ones by 0.5 eV on average, and was about as often too wide as too narrow.", "r²SCAN+U can choose the wrong magnetic order, or give one to a crystal that really has none."], "structure": {"cell": {"a": 9.467, "b": 5.462, "c": 5.504, "beta": 125.46}, "sites": [["Sr", "2a", 0, 0, 0], ["La", "2a", 0.4995, 0, 0.4949], ["Mn", "2a", 0.75, 0, 0.2492], ["Fe", "2a", 0.2496, 0, 0.7485], ["O", "2a", 0.5048, 0, 0.9472], ["O", "2a", 0.9948, 0, 0.5382], ["O", "4b", 0.2233, 0.2583, 0.4708], ["O", "4b", 0.2763, 0.2508, 0.0348]], "relaxed_in": "r²SCAN+U (U = 1.7 eV on Mn and 2.5 eV on Fe)", "starting_structure": "a calculated one from the Materials Project"}, "values": {"filled_shells": {"La 5d": {"electrons_per_atom": 1.1, "centre_eV": -3.04, "lower_mark_eV": -5.3, "upper_mark_eV": -1.4}, "La 4f": {"electrons_per_atom": 0.2, "centre_eV": -2.14, "lower_mark_eV": -4.6, "upper_mark_eV": -1.0}, "Mn 3d": {"electrons_per_atom": 4.8, "centre_eV": -4.09, "lower_mark_eV": -5.6, "upper_mark_eV": -1.3}, "Fe 3d": {"electrons_per_atom": 5.6, "centre_eV": -5.95, "lower_mark_eV": -7.1, "upper_mark_eV": -2.1}, "O 2p": {"electrons_per_atom": 5.0, "centre_eV": -2.63, "lower_mark_eV": -5.3, "upper_mark_eV": -0.9}}, "shares_within_0.3_eV_of_the_valence_band_top_percent": {"O 2p": 80, "Fe 3d": 15, "Mn 3d": 2, "the rest": 3}, "shares_within_0.3_eV_of_the_conduction_band_bottom_percent": {"Mn 3d": 39, "Fe 3d": 34, "O 2p": 18, "La 5d": 1, "La 4f": 1, "the rest": 7}, "shares_of_the_highest_filled_state_percent": {"O 2p": 81, "Fe 3d": 16, "the rest": 2}, "shares_of_the_lowest_empty_state_percent": {"Mn 3d": 54, "O 2p": 28, "Fe 3d": 1, "La 4f": 1, "the rest": 16}, "other_spins_edge_below_the_valence_band_top_eV": 0.44, "other_spins_edge_above_the_conduction_band_bottom_eV": 0.17, "top_and_bottom_have_opposite_spins": false}, "ground_state": {"method": "r²SCAN+U", "program": "our DFT code", "energy_above_hull_meV_per_atom": 0, "magnetic_order": "ferromagnetic"}, "notes_on_the_results": {"notes": ["The remaining notes are on the crystal's structure and ground state.", "The crystal's relaxation began in space group Pc with 20 atoms in the primitive cell, and ended within 0.03 Å of the higher symmetry of space group Cm."]}, "run_times": {"this_property": ["Our DFT code, r²SCAN+U single point with density of states, 2 runs (20 atoms, 100 k-points, 800-point k-mesh for the density of states, spin-polarised): 3.2 to 3.7 min each on 16 vCPUs (AMD EPYC).", "Of these, the runs added for the analysis of the shells (methods run: r²SCAN+U) used 51 vCPU-minutes.", "Of these, the runs added for the analysis of the band edges (methods run: r²SCAN+U) used 59 vCPU-minutes.", "A calculation may also rest on runs that weren't added for it."]}}